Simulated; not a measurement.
{"material": "amorphous Hf₂Si₂O₅N₂", "defect": "Mn in place of Si", "method": "These results are calculated by density functional theory, in the hybrid HSE06 unless a key names another functional. The film is modelled by 6 periodic cells, with no surface, which were chosen from 12 for a low energy, a wide gap and few dangling bonds. First the learned potential PET-MAD-S 1.6 quenched them from the melt at about 70 K/ps, with springs to keep hot anions from pairing. r²SCAN then aged each by keeping whichever of over 100 local disturbances lowered it, and r²SCAN+rVV10 relaxed it to zero stress. Plain r²SCAN then relaxed its atoms once more. Each site is a random Si atom of a cell. The film only relaxes about the defect, and isn't melted or annealed with it, so an impurity that was there during growth may be bonded otherwise. Our plane-wave PAW DFT code relaxed each charge at fixed volume and spin, first in r²SCAN (500 eV) from distorted starts and from the neighbouring charges' structures, and then in HSE06 (450 eV) from the best of those, and at some sites also from the bond that two holes make in the cell with nothing added, at Γ. Spin–orbit coupling and zero-point motion are left out. Charged cells have Kumagai and Oba's correction, and vertical levels that of Gake et al., both in our own code, with the film's dielectric constants from perturbation theory in r²SCAN, at Γ in one to three of its cells. A carrier that is trapped away from the defect gets a point charge of its own, even in a neutral cell. Where such a neutral has one pair and no spin, the defect's point charge is shifted by the dipole of the ions' moves. With a distant carrier the correction is rough, and can be off by more than the error stated below.", "known_error": "In our tests, mostly on vacancies, H and main-group guests in oxides and nitrides, a site's thermodynamic level in HSE06 moved by 0.05 eV in VASP at the same structures (root mean square), by 0.2 in a cell four times as large, and by 0.2 with 60% more starts, which moved a mean of six sites by 0.1. Most hardly moved, and a few by 1 eV or more. Those starts moved HSE06's vertical levels by 0.4 eV, and formation energies in both HSE06 and r²SCAN by 0.2, apart from two sites in Si₃N₄. Where we compared them, HSE06's gaps of such cells lay from about 1.5 eV under measured ones (SiO₂ and AlN) to about 1 over (Nb₂O₅), so whether a level near an edge is in a real film's gap isn't settled.", "check_against_measurements": "We found no measured level of an identified defect in an amorphous nitride. In HSE06, eleven vertical levels in amorphous oxides were 0.9 eV from measured absorption, photoemission and detrapping energies (root mean square), which misses our bar of 0.6, though an absorption also has the attraction that these leave out. The error in a change was 1.2 eV, against 2.1 for predicting none. HSE06's thermodynamic levels in two silicate glasses failed against redox potentials in melts: under 80% of pairs were in order, and changes were worse than predicting none. A melt compensates each charge and these cells don't, and the errors follow the defect's charge, by about 1 eV for each unit.", "definitions": "A level is the Fermi level at which two relaxed charges are equal in energy, whatever barrier lies between them. A vertical level keeps the atoms of its first charge, and has no attraction between electron and hole. Each method's edges are its own highest filled and lowest empty levels of the same cell with nothing added. They can be tail states, and they and the film's own traps can lie on the miscoordinated atoms that a fast quench leaves. U is the level at which a charge gains an electron less that at which it loses one. It is given only at sites where every carrier is on or beside the defect, and the spin on the Mn changes in both steps with no bond between anions made or broken, so its mean needn't be the difference of the mean levels. A carrier counts as spread if under about half of it lies in a sphere of 15 atoms' volume. So small a cell can't hold a shallow, hydrogen-like state. A state with no unpaired electron is spin-restricted. Each method has its own state of each charge, which is the lowest that it found before any correction, except that one with a spread carrier has to be 0.7 eV lower to count, and one with a carrier trapped elsewhere 0.5 eV. Charges that weren't tried can be lower, as the film itself can trap further carriers. A bond is any contact within 0.45 Å of the covalent radii's sum that no third atom bridges at over 80°. But two cations, or two anions, that have two N or O neighbours in common count as bonded only if they share a filled orbital near the gap. Formation energies have the Fermi level at the method's own valence edge, and exchange atoms with δ-Mn and Si. They leave out what the glass itself gained, where undoing the defect shows a gain. If the Mn held all the change, its formal valence would be the charge plus 4.", "charges_tried": ["+1", "0", "−1", "−2"], "sites": 6, "levels": [{"charges": "+1/0", "above_valence_edge_in_hse06_ev": null, "below_conduction_edge_in_hse06_ev": null, "above_valence_edge_by_site_in_hse06_ev": [null, 0.52, null, 0.38, null, 1.03], "above_valence_edge_in_r2scan_ev": null, "notes_on_hse06": ["At 3 of the 6 sites there is no value, as at charge +1 two holes may do better in the bond that they make in the cell with nothing added, which the search didn't settle."]}, {"charges": "0/−1", "above_valence_edge_in_hse06_ev": {"mean": 1.14, "standard_deviation": 0.22, "sites": 6}, "below_conduction_edge_in_hse06_ev": {"mean": 3.24, "standard_deviation": 0.31, "sites": 6}, "above_valence_edge_by_site_in_hse06_ev": [0.84, 0.93, 1.1, 1.35, 1.31, 1.31], "above_valence_edge_where_all_carriers_are_on_or_beside_the_defect_in_hse06_ev": {"mean": 1.15, "standard_deviation": 0.24, "sites": 5}, "above_valence_edge_in_r2scan_ev": {"mean": 0.83, "standard_deviation": 0.32, "sites": 6}, "notes_on_hse06": ["At 1 of the 6 sites the spin changes on the atoms beside the Mn, and hardly on the Mn itself.", "At 1 of the 6 sites a carrier lies mainly on the film's atoms beyond the defect's first neighbours at charge 0, in a trap that the film has anyway or that the defect made."]}, {"charges": "−1/−2", "above_valence_edge_in_hse06_ev": {"mean": 2.22, "standard_deviation": 0.13, "sites": 6}, "below_conduction_edge_in_hse06_ev": {"mean": 2.16, "standard_deviation": 0.2, "sites": 6}, "above_valence_edge_by_site_in_hse06_ev": [2.27, 2.39, 2.06, 2.12, 2.36, 2.15], "above_valence_edge_in_r2scan_ev": {"mean": 1.93, "standard_deviation": 0.12, "sites": 6}}], "vertical_levels": [{"from_charge": "+1", "to_charge": "0", "above_valence_edge_in_hse06_ev": null, "below_conduction_edge_in_hse06_ev": null, "above_valence_edge_by_site_in_hse06_ev": [null, 3.24, null, 1.66, null, 2.32], "notes_on_hse06": ["At 3 of the 6 sites there is no value, as a carrier lay away from the defect, the orbital nearest the gap wasn't the defect's, the changed state wasn't found on it, a calculation failed, or a relaxed state is in doubt. Any mean leaves such sites out."]}, {"from_charge": "0", "to_charge": "+1", "above_valence_edge_in_hse06_ev": {"mean": -0.24, "sites": 1}, "below_conduction_edge_in_hse06_ev": {"mean": 4.51, "sites": 1}, "above_valence_edge_by_site_in_hse06_ev": [null, null, null, null, null, -0.24], "notes_on_hse06": ["At 5 of the 6 sites there is no value, as a carrier lay away from the defect, the orbital nearest the gap wasn't the defect's, the changed state wasn't found on it, a calculation failed, or a relaxed state is in doubt. Any mean leaves such sites out.", "At 1 of the 6 sites it lies within the valence band."]}, {"from_charge": "0", "to_charge": "−1", "above_valence_edge_in_hse06_ev": {"mean": 2.44, "standard_deviation": 0.36, "sites": 5}, "below_conduction_edge_in_hse06_ev": {"mean": 1.97, "standard_deviation": 0.49, "sites": 5}, "above_valence_edge_by_site_in_hse06_ev": [2.02, 2.2, null, 2.61, 2.41, 2.95], "notes_on_hse06": ["At 1 of the 6 sites there is no value, as a carrier lay away from the defect, the orbital nearest the gap wasn't the defect's, the changed state wasn't found on it, or a calculation failed. Any mean leaves such sites out."]}, {"from_charge": "−1", "to_charge": "0", "above_valence_edge_in_hse06_ev": {"mean": 0.17, "standard_deviation": 0.11, "sites": 3}, "below_conduction_edge_in_hse06_ev": {"mean": 4.23, "standard_deviation": 0.2, "sites": 3}, "above_valence_edge_by_site_in_hse06_ev": [null, null, null, 0.28, 0.18, 0.05], "notes_on_hse06": ["At 3 of the 6 sites there is no value, as a carrier lay away from the defect, the orbital nearest the gap wasn't the defect's, the changed state wasn't found on it, or a calculation failed. Any mean leaves such sites out."]}, {"from_charge": "−1", "to_charge": "−2", "above_valence_edge_in_hse06_ev": {"mean": 3.67, "standard_deviation": 0.13, "sites": 6}, "below_conduction_edge_in_hse06_ev": {"mean": 0.71, "standard_deviation": 0.27, "sites": 6}, "above_valence_edge_by_site_in_hse06_ev": [3.64, 3.65, 3.9, 3.73, 3.54, 3.58]}, {"from_charge": "−2", "to_charge": "−1", "above_valence_edge_in_hse06_ev": {"mean": 0.88, "standard_deviation": 0.31, "sites": 6}, "below_conduction_edge_in_hse06_ev": {"mean": 3.5, "standard_deviation": 0.24, "sites": 6}, "above_valence_edge_by_site_in_hse06_ev": [1.06, 0.96, 0.42, 0.69, 1.31, 0.86]}], "u_by_charge_in_hse06_ev": {"0": null, "−1": {"mean": 1.03, "standard_deviation": 0.31, "sites": 4}}, "states_in_hse06": [{"charge": "+1", "sites_by_where_its_carriers_lie": null, "sites_where_it_is_the_lowest_of_the_charges_tried_somewhere_in_the_gap": 3, "sites_where_the_lowest_charge_is_unknown_as_one_has_no_energy": 3, "sites_by_unpaired_electrons": null, "sites_by_element_with_most_spin": null, "sites_with_a_new_bond_between_anions": null, "spin_on_the_added_Mn_where_the_state_has_unpaired_electrons": null, "bonds_of_the_added_Mn": null, "formation_energy_in_r2scan_ev": null}, {"charge": "0", "sites_by_where_its_carriers_lie": {"on or beside the defect": 5, "some trapped elsewhere in the film": 1}, "sites_where_it_is_the_lowest_of_the_charges_tried_somewhere_in_the_gap": 3, "sites_where_the_lowest_charge_is_unknown_as_one_has_no_energy": 3, "sites_by_unpaired_electrons": {"3": 5, "5": 1}, "sites_by_element_with_most_spin": {"Mn": 6}, "the_guests_spin_and_bonds_are_of": "the 5 of these sites with no carrier elsewhere", "spin_on_the_added_Mn_where_the_state_has_unpaired_electrons": {"mean": 3.2, "standard_deviation": 0.48, "sites": 5}, "bonds_of_the_added_Mn": {"O": {"mean_number": 2.8, "mean_length_angstrom": 1.95}, "N": {"mean_number": 1.8, "mean_length_angstrom": 1.87}}, "formation_energy_in_r2scan_ev": {"mean": 3.48, "standard_deviation": 0.63, "sites": 6}}, {"charge": "−1", "sites_by_where_its_carriers_lie": {"on or beside the defect": 6}, "sites_where_it_is_the_lowest_of_the_charges_tried_somewhere_in_the_gap": 3, "sites_where_the_lowest_charge_is_unknown_as_one_has_no_energy": 3, "sites_by_unpaired_electrons": {"4": 6}, "sites_by_element_with_most_spin": {"Mn": 6}, "spin_on_the_added_Mn_where_the_state_has_unpaired_electrons": {"mean": 3.79, "standard_deviation": 0.09, "sites": 6}, "bonds_of_the_added_Mn": {"O": {"mean_number": 2.8, "mean_length_angstrom": 2.0}, "N": {"mean_number": 1.7, "mean_length_angstrom": 1.94}}, "formation_energy_in_r2scan_ev": {"mean": 4.32, "standard_deviation": 0.92, "sites": 6}}, {"charge": "−2", "sites_by_where_its_carriers_lie": {"on or beside the defect": 6}, "sites_where_it_is_the_lowest_of_the_charges_tried_somewhere_in_the_gap": 3, "sites_where_the_lowest_charge_is_unknown_as_one_has_no_energy": 3, "sites_by_unpaired_electrons": {"5": 6}, "sites_by_element_with_most_spin": {"Mn": 6}, "spin_on_the_added_Mn_where_the_state_has_unpaired_electrons": {"mean": 4.61, "standard_deviation": 0.06, "sites": 6}, "bonds_of_the_added_Mn": {"O": {"mean_number": 2.3, "mean_length_angstrom": 2.08}, "N": {"mean_number": 1.7, "mean_length_angstrom": 2.09}}, "formation_energy_in_r2scan_ev": {"mean": 6.25, "standard_deviation": 0.89, "sites": 6}}], "film": {"cells": 6, "atoms_in_a_cell": {"Hf": 20, "N": 20, "O": 50, "Si": 20}, "atoms_of_all_its_cells_by_number_of_bonds_in_r2scan": {"Hf": {"4": 2, "5": 24, "6": 61, "7": 29, "8": 3, "9": 1}, "N": {"3": 69, "4": 50, "5": 1}, "O": {"2": 114, "3": 172, "4": 14}, "Si": {"4": 116, "5": 4}}, "density_in_r2scan_rvv10_g_per_cm3": 6.23, "static_dielectric_constant_in_r2scan": 11.96, "electronic_dielectric_constant_in_r2scan": 3.82, "gap_in_hse06_ev": 4.39, "gap_in_r2scan_ev": 3.43, "cells_found_to_trap_one_hole_stably_with_nothing_added_in_hse06": "6 of 6", "level_of_that_hole_above_valence_edge_in_hse06_ev": {"mean": 0.72, "standard_deviation": 0.17, "sites": 6}, "cells_found_to_trap_one_electron_stably_with_nothing_added_in_hse06": "6 of 6", "level_of_that_electron_above_valence_edge_in_hse06_ev": {"mean": 3.81, "standard_deviation": 0.25, "sites": 6}}, "run_times": ["a batch of r²SCAN relaxations in our DFT code, 118 runs (110 atoms): 11 to 1,450 s each on 16 vCPUs (AMD EPYC, Intel Xeon).", "a batch of HSE06 relaxations in our DFT code, 42 runs (110 atoms): 49 to 1,572 s each on 16 vCPUs (AMD EPYC, Intel Xeon).", "a batch of HSE06 single points in our DFT code, 6 runs (110 atoms): 224 to 639 s each on 16 vCPUs (AMD EPYC).", "a further r²SCAN relaxation in our DFT code, 4 runs (110 atoms): 232 to 350 s each on 8 vCPUs (Intel Xeon).", "a further HSE06 relaxation in our DFT code, 6 runs (110 atoms): 57 to 887 s each on 16 vCPUs (Intel Xeon).", "a further r²SCAN relaxation in our DFT code (110 atoms): 96 s on 16 vCPUs (Intel Xeon).", "a further HSE06 single point in our DFT code (110 atoms): 232 s on 16 vCPUs (Intel Xeon).", "a further r²SCAN relaxation in our DFT code, 9 runs (110 atoms): 130 to 245 s each on 4 vCPUs (Intel Xeon).", "a further r²SCAN relaxation in our DFT code, 2 runs (110 atoms): 297 to 448 s each on 5 vCPUs (Intel Xeon).", "a further r²SCAN relaxation in our DFT code (110 atoms): 238 s on 6 vCPUs (Intel Xeon)."]}